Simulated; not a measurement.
{"formula": "Al2Si2O7", "space_group": "C2/c", "property": "Seebeck coefficient against doping and temperature", "of": {"carriers": "holes"}, "method": {"name": "Boltzmann equation at a constant relaxation time, on HSE06's bands with spin–orbit coupling, as our own script fitted them to its levels and r²SCAN's", "program": "The DFT code and BoltzTraP2 26.3.1"}, "notes": ["BoltzTraP2 interpolated the bands from 157 k-points that symmetry leaves distinct, and misses further points near the edges by about 1 meV.", "Each mass is that of one parabolic band with as many holes and the same conductivity or Seebeck coefficient.", "The values without an axis are for grains of all orientations side by side. In so low a symmetry the axes are the conductivity's principal ones, which are found anew at each doping and temperature.", "While one sign of carrier conducts, the coefficient depends on how the relaxation time changes with energy, and not on its length. The second set of values has scattering in proportion to the density of states, which in doped crystals missed measurements by more, nearly always falling short, and sometimes had the wrong sign.", "Doping only moves the Fermi level in the static crystal's bands, which is crude at 10²¹ per cm³. Phonon drag and polarons are left out, and whether the crystal can be so doped or so heated isn't calculated.", "The remaining notes are on the crystal's structure and ground state.", "The gap in r²SCAN is typically 20 to 30% too narrow, by our tests."], "caution": "Some of these results are doubtful; see the notes after them.", "values": {"net_doping_per_cm3": [1e+18, 1e+19, 1e+20, 1e+21], "seebeck_coefficient_microvolt_per_K": {"300 K": [693, 495, 300, 129], "600 K": [782, 584, 386, 195], "900 K": [825, 627, 429, 233]}, "seebeck_coefficient_with_scattering_by_density_of_states_microvolt_per_K": {"300 K": [636, 438, 242, 67], "600 K": [723, 525, 327, 138], "900 K": [777, 578, 380, 187]}, "seebeck_coefficient_by_axis_microvolt_per_K": {"best conducting": {"300 K": [683, 485, 289, 112], "600 K": [761, 563, 365, 172], "900 K": [805, 606, 408, 212]}, "second": {"300 K": [689, 491, 296, 154], "600 K": [810, 612, 415, 225], "900 K": [848, 650, 452, 254]}, "third": {"300 K": [735, 537, 340, 139], "600 K": [789, 590, 392, 196], "900 K": [830, 632, 434, 239]}}, "conductivity_over_relaxation_time_1e18_per_ohm_m_s": {"300 K": [0.0068, 0.068, 0.67, 5.8], "600 K": [0.0048, 0.048, 0.47, 4.3], "900 K": [0.0035, 0.035, 0.35, 3.3]}, "conductivity_over_relaxation_time_by_axis_1e18_per_ohm_m_s": {"best conducting": {"300 K": [0.011, 0.11, 1.1, 8.9], "600 K": [0.0069, 0.069, 0.68, 5.8], "900 K": [0.0046, 0.046, 0.46, 4.1]}, "second": {"300 K": [0.0057, 0.057, 0.55, 4.8], "600 K": [0.0044, 0.044, 0.44, 4.3], "900 K": [0.0037, 0.037, 0.37, 3.6]}, "third": {"300 K": [0.0035, 0.035, 0.35, 3.6], "600 K": [0.003, 0.03, 0.3, 2.7], "900 K": [0.0023, 0.023, 0.22, 2.1]}}, "fermi_level_below_the_valence_band_top_eV": {"300 K": [-0.15, -0.09, -0.03, 0.05], "600 K": [-0.36, -0.24, -0.12, 0.01], "900 K": [-0.6, -0.42, -0.24, -0.05]}, "conductivity_mass_in_electron_masses": {"300 K": [4.1, 4.1, 4.2, 4.9], "600 K": [5.9, 5.9, 6.0, 6.6], "900 K": [8.0, 8.0, 8.1, 8.7]}, "seebeck_mass_in_electron_masses": {"300 K": [4.7, 4.7, 4.7, 5.0], "600 K": [4.7, 4.7, 4.7, 4.6], "900 K": [4.4, 4.4, 4.3, 4.2]}, "highest_power_factor_over_relaxation_time_1e10_W_per_m_K2_s": {"300 K": 9.7, "600 K": 16, "900 K": 18}, "doping_at_that_power_factor_per_cm3": {"300 K": 8e+20, "600 K": 1e+21, "900 K": 1e+21}, "seebeck_coefficient_at_that_power_factor_microvolt_per_K": {"300 K": 143, "600 K": 195, "900 K": 233}, "gap_of_these_bands_eV": 7.19}, "structure": {"cell": {"a": 6.91, "b": 7.656, "c": 9.4, "beta": 111.5}, "sites": [["Al", "8f", 0.1753, 0.0743, 0.4782], ["Si", "8f", 0.2386, 0.2533, 0.7953], ["O", "4e", 0, 0.6817, 0.25], ["O", "8f", 0.1078, 0.0901, 0.1055], ["O", "8f", 0.2144, 0.4209, 0.106], ["O", "8f", 0.2192, 0.2685, 0.366]], "relaxed_in": "r²SCAN", "starting_structure": "a calculated one from the Materials Project"}, "ground_state": {"method": "r²SCAN", "program": "dft", "energy_above_hull_meV_per_atom": 8, "magnetic_order": "none"}, "notes_on_the_results": {"notes": ["The bands are r²SCAN's, corrected by a fit to HSE06's own levels at 39 k-points. Near the edges the fit misses a point that is left out of it by about 2 meV, on average.", "The bands have a gap of 7.19 eV, against a gap of 6.07 eV in r²SCAN with spin–orbit coupling.", "Within 0.3 eV of their top, the valence bands have maxima at Γ (one valley) and at the zone-boundary point k = (0, 0, 0.5) (one valley, 0.06 eV lower). Here k is in the reciprocal axes of the conventional cell. Valleys with a barrier of under 15 meV between them count as one.", "The highest power factor is sought among the dopings of 10¹⁷ to 10²¹ per cm³ that give the coefficient the carriers' own sign, and leave the Fermi level within 0.5 eV of the gap. At 600 and 900 K it is still rising at one of those limits."], "on_the_method": {"known_error": "In our only tests with gaps over 1 eV in r²SCAN, on three oxides and TiCoSb, whose gaps reach 2.2 eV, it fell short of all 14 measured coefficients, typically by a third."}}, "run_times": {"this_property": ["r²SCAN+SOC single point with band energies, 5 runs (22 atoms, 45 k-points): from 10 s (bands at 4 k-points) to 35 s (bands at 84 k-points) on 16 vCPUs (AMD EPYC), summing to 1.8 min.", "Gaussian-process model of a hybrid's correction to the bands, 3 runs: 2 s each on 4 vCPUs (AMD EPYC), summing to 6 s.", "HSE06+SOC single point with band energies, 2 runs (22 atoms, 18 k-points, light settings): 1.9 min (bands at 13 k-points) and 3.3 min (bands at 18 k-points) on 16 vCPUs (AMD EPYC).", "BoltzTraP2, band interpolation and Boltzmann transport (22 atoms, 11 bands, 157 irreducible k-points): 8 s on 4 vCPUs (AMD EPYC).", "BoltzTraP2, band interpolation and search for valleys (22 atoms, 11 bands, 157 irreducible k-points): 4 s on 4 vCPUs (AMD EPYC).", "Together these used 1.9 vCPU-hours."]}}